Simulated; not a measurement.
{"formula": "ScAsO4", "space_group": "Cmcm", "property": "surface energy and band edges", "of": {"face": "(0 1 1)", "termination": "4 O, with As at 0.59 Å beneath it as cut"}, "method": {"name": "r²SCAN on a slab, with HSE06 for the band edges that are marked so", "program": "dft", "known_error": "In our tests on ten faces, ionisation energies were on average 0.4 eV off in HSE06 and 0.8 in r²SCAN, and up to 1.1 and 1.7 too low (MgO), and seven faces' affinities 0.3 and 0.4 eV off on average, and up to 0.9 and 1.2; the surface energy is untested."}, "notes": ["The cut breaks 10.2 Sc–O (2.03 to 2.17 Å) bonds per nm², for the two new faces together.", "The slab is bare and stoichiometric. A learned potential (PET-OMat) chose its cut and starting positions, from which r²SCAN relaxed it, with its middle held. A reconstruction may have been missed.", "The remaining notes are on the crystal's structure and ground state.", "The gap in r²SCAN is typically 20 to 30% too narrow, by our tests."], "caution": "Some of these results are doubtful; see the notes after them.", "values": {"surface_energy_J_per_m2": 0.68, "ionisation_energy_eV": 8.32, "electron_affinity_eV": 4.7, "ionisation_energy_hse06_eV": 9.24, "electron_affinity_hse06_eV": 4.24, "gap_at_face_eV": 3.62, "tensile_surface_stress_averaged_over_directions_N_per_m": 0.5, "outer_atoms_move_out_from_slab_middle_A": {"O": {"least": -0.58, "greatest": 0.64}}}, "structure": {"cell": {"a": 5.533, "b": 8.27, "c": 6.686}, "sites": [["Sc", "4a", 0, 0, 0], ["As", "4c", 0, 0.3527, 0.25], ["O", "8f", 0, 0.2437, 0.0415], ["O", "8g", 0.248, 0.9737, 0.25]], "relaxed_in": "r²SCAN", "starting_structure": "a calculated one from the Alexandria database", "slab": {"atoms": 144, "thickness_A": 15.6, "surface_cell": {"a": 10.63, "b": 11.07, "gamma": 90.0}}}, "ground_state": {"method": "r²SCAN", "program": "dft", "energy_above_hull_meV_per_atom": 38, "magnetic_order": "none"}, "notes_on_the_results": {"notes": ["Relaxing moves O atoms by up to 1.7 Å, so the values are of a face that has rearranged, and may no longer end as it was cut.", "The remaining notes are on the crystal's structure and ground state.", "The crystal lies 38 meV per atom above another structure of this formula, one from the Materials Project in space group I4_1/amd."]}, "run_times": {"this_property": ["The learned potential PET-OMat, first guess at the structure, which DFT may not use (12 atoms): 9 s on 4 vCPUs (Intel Xeon).", "The learned potential PET-OMat, screening and relaxations of candidate slabs, 3 runs (at most 128 atoms): from 1.7 min (1 face) to 13 min (13 faces) on 16 vCPUs (AMD EPYC), summing to 20 min.", "r²SCAN relaxation in a fixed cell, 6 runs (cell with vacuum): from 26 s (48 atoms, 8 k-points, 6 steps) to 1.7 min (144 atoms, 4 k-points, 7 steps) on 16 vCPUs, summing to 5.2 min.", "r²SCAN single point, 9 runs (cell with vacuum): from 12 s (48 atoms, 10 k-points) to 36 s (144 atoms, 4 k-points) on 16 vCPUs (AMD EPYC), summing to 3.1 min.", "r²SCAN single point, 3 runs: from 10 s (12 atoms, 90 k-points) to 28 s (24 atoms, 60 k-points) on 4 vCPUs (Intel Xeon), summing to 63 s.", "r²SCAN single point with band energies, 3 runs (cell with vacuum): from 49 s (72 atoms, 15 k-points, bands at 22 k-points) to 83 s (144 atoms, 4 k-points, bands at 14 k-points) on 16 vCPUs (AMD EPYC), summing to 3.3 min.", "r²SCAN single point with band energies, 2 runs (12 atoms, bands at 1 k-point): 7 s (45 k-points) and 7 s (63 k-points) on 4 vCPUs (Intel Xeon).", "HSE06 single point with band energies (12 atoms, 45 k-points, bands at 1 k-point): 10 s on 16 vCPUs (AMD EPYC).", "HSE06 single point, 3 runs (cell with vacuum): from 69 s (48 atoms, 6 k-points) to 3.1 min (96 atoms, 4 k-points) on 16 vCPUs, summing to 6.2 min.", "Together these used 10 vCPU-hours.", "These runs were for 3 cuts of its faces together."]}}